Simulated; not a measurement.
{"formula": "CaPdGa", "space_group": "Pbcm", "property": "optical response and colour of a metal", "method": {"name": "r²SCAN", "program": "dft", "known_error": "In our tests on 21 metals, its reflectance near 633 nm missed the measured one by 4 percentage points in the median, but by 19 to 28 in copper, TiN and AuAl₂, and in an earlier test by 38 in VN."}, "notes": ["The spectrum is that of independent particles, without local fields or spin–orbit coupling. The free electrons' damping isn't calculated, but taken as 0.1 eV. The transitions between bands are smeared by 0.1 eV, and their lifetimes, which would smooth peaks and dips, are left out.", "A reflectance is a flat surface's at normal incidence, and the colour is that of its mirror reflection in daylight. They and ε are means over polarisations. The film is free-standing and has that mean ε, and the sunlight is AM1.5G. The sphere is far smaller than the wavelength, and a value for a range is a mean over photon energy.", "The lowest plasmon is taken as the first energy at which ε₁ rises through zero with an ε₂ under 2, or under 5 if that zero is sharp. The strongest peak of energy loss can lie far higher. Over 8 eV ε₁ often grazes zero, so the plasmon can be many eV wide, and another zero could have counted. Its energy hasn't been tested against measurement."], "caution": "The crystal's structure or ground state is in some doubt; see the notes after the results.", "structure": {"cell": {"a": 5.586, "b": 7.878, "c": 5.577}, "sites": [["Ca", "4d", 0.1426, 0.0998, 0.25], ["Pd", "4d", 0.3679, 0.4734, 0.25], ["Ga", "4c", 0.6138, 0.25, 0]], "relaxed_in": "r²SCAN", "starting_structure": "a calculated one from the Alexandria database"}, "values": {"unscreened_plasma_energy_of_free_electrons_eV": 3.71, "least_unscreened_plasma_energy_over_polarisations_eV": 2.24, "polarisation_of_plasmon_and_onset": "along b", "lowest_plasmon_eV": 11.7, "interband_onset_eV": null, "reflectance_percent": {"450 nm": 58, "550 nm": 60, "633 nm": 64, "650 nm": 64}, "permittivity_at_633_nm": {"ε1": -8.9, "ε2": 18}, "interband_ε2": {"0.5 eV": 64, "0.75 eV": 50, "1 eV": 37, "1.25 eV": 26, "1.5 eV": 22, "2 eV": 16, "3 eV": 6.1, "5 eV": 5.9}, "plasmonic_quality_−ε1/ε2_at_633_nm": 0.51, "colour_CIELAB": {"L*": 82, "a*": 0, "b*": 3, "C*": 3}, "sunlight_absorbed_by_an_opaque_piece_percent": 38, "daylight_through_a_10_nm_film_percent": 30, "width_of_hyperbolic_range_eV": 0.0, "absorption_of_a_small_sphere_in_water_um2_per_um3": {"400 to 700 nm": 25, "700 to 1350 nm": 4.8}, "mean_interband_ε2_from_800_to_2500_nm": 38}, "ground_state": {"method": "r²SCAN", "program": "dft", "energy_above_hull_meV_per_atom": 27, "magnetic_order": "none"}, "notes_on_the_results": {"notes": ["The free electrons' plasma energy is 3.71 eV (2.2 along a, 4.7 along b and 3.8 along c). The plasmon is given for light polarised along b, where the crystal conducts best. That polarisation's ε₁ first rises through zero at 4.51 eV, but with an ε₂ of 5.1 that is too damped to count as a plasmon. The lowest zero that is sharp, or has little loss, is the plasmon at 11.70 eV.", "For light polarised along b, the ε₂ of the transitions between bands is already over 1 at 0.3 eV, the lowest energy that is looked at, so no onset is given. A clear window, in which it stays under 1 just above the plasmon, is looked for only where the plasmon lies under 5 eV.", "At 633 nm, by axis, ε is −2.7 + 20i along a, −13 + 17i along b and −11 + 16i along c. Depending on the polarisation, it reflects 56% along a, 69% along b and 66% along c, a contrast of 13 points.", "The absorption of a small sphere of it in water has no strong, clear peak between 0.5 and 5 eV, but rises to 78 μm² per μm³ by 5 eV. The sphere's plasmon needs ε₁ near −3.5 and a small ε₂.", "From 3.39 eV to 5.26 eV, ε₁ is negative for one polarisation and positive for another, and that is the widest of several such stretches. But to count as hyperbolic it has to be larger in size than ε₂ in both, and no such range is 0.05 eV wide. Within that stretch it comes nearest at 4.03 eV, where ε is 1.5 + 6.4i along a, −0.97 + 5.6i along b and −1.8 + 7.4i along c.", "The remaining notes are on the crystal's structure and ground state.", "The crystal lies 27 meV per atom above another structure of this formula, one built by analogy with a form of CaPtGa, in space group Pnma."]}, "run_times": {"this_property": ["r²SCAN single point with independent-particle optics (12 atoms, 240 k-points, 120-point k-mesh for the optics, 195 bands, k·p interpolation between the k-points): 3.9 min on 4 vCPUs (Intel Xeon)."]}}